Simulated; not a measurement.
{"formula": "Ba3NF3", "space_group": "P2_1/m", "property": "point defect", "of": {"defect": "O on N's site"}, "method": {"name": "HSE06 supercell at one k-point, with the atoms held where r²SCAN left them after a search in PBEsol, and corrected for its size", "program": "VASP 6.6.1, with our DFT code for the band gap and the permittivities, and pydefect 0.10.1 for the correction"}, "notes": ["Charges from +1 to −1 were calculated, in a supercell of 56 atoms whose images lie 11.1 Å apart. There, at one mean-value k-point, away from Γ, VASP relaxed ten defect structures with PBEsol, and then, with r²SCAN, the best at each charge that the defect held. A relaxation stops, often at its first step in the second functional, once it is predicted to gain under 4 meV more in the first or 8 meV in the second, and that gain is counted. One that runs out of steps may have up to 50 meV left. The size correction (after Kumagai and Oba) uses a static permittivity of 14 to 37 by axis.", "Only the nearest neighbours are listed, so longer bonds may be left out.", "A shallow level's depth isn't the hybrid's own, since the model takes its mass and permittivity from the study in r²SCAN.", "The remaining notes are on the crystal's structure and ground state.", "The gap in r²SCAN is typically 20 to 30% too narrow, by our tests."], "caution": "Some of these results are doubtful; see the notes after them.", "structure": {"cell": {"a": 7.602, "b": 4.052, "c": 10.602, "beta": 102.14}, "sites": [["Ba", "2e", 0.0831, 0.25, 0.3677], ["Ba", "2e", 0.2247, 0.25, 0.9244], ["Ba", "2e", 0.5933, 0.25, 0.3453], ["N", "2e", 0.1675, 0.25, 0.657], ["F", "2e", 0.0103, 0.25, 0.108], ["F", "2e", 0.5544, 0.25, 0.0977], ["F", "2e", 0.6478, 0.25, 0.6053]], "relaxed_in": "r²SCAN", "starting_structure": "a calculated one from the Alexandria database"}, "values": {"host_band_gap_eV": 2.27, "stable_charges": [1, 0], "transition_levels": [{"charges": "+1/0", "above_valence_band_eV": 2.26, "below_conduction_band_eV": 0.01, "kind": "shallow donor"}]}, "ground_state": {"method": "r²SCAN", "program": "our DFT code", "energy_above_hull_meV_per_atom": 41, "magnetic_order": "none"}, "notes_on_the_results": {"notes": ["VASP then ran HSE06 on two of the defect's structures and on the perfect cell, with the atoms held. Those are the states that were stable in r²SCAN or might become so, and the hybrid hasn't tested any other charge. The valence-band top is the perfect cell's highest level, moved by r²SCAN's step from its k-point to the true top, and the gap of 2.3 eV is HSE06's by our DFT code.", "As the Fermi level rises through the gap, the defect's charge goes from +1 to 0. (+1/0) is shallow: no deeper state of its electron was found, and a hydrogen-like model with a calculated band mass of 0.67 free-electron masses binds it by roughly 0.014 eV. No negative state was found to be stable in the gap.", "Counting from the valence-band top, the study from r²SCAN's energies, in the same gap, has (+1/0) shallow, about 0.014 eV from the conduction-band bottom by a hydrogen-like model.", "At a charge of +1, it has 6 Ba at 2.76 to 3.02 Å, where N had 6 Ba at 2.73 to 3.00 Å.", "In HSE06 some of the charge is in a band at a charge of 0, so that state is left out.", "At a charge of −1 the extra electrons spread widely from each of the search's usual starting structures that settled in PBEsol, whose conduction band lies too low. So four distorted starting structures were relaxed again at a k-point where that band lies 0.37 eV higher. None gave a settled structure with those electrons localised in the gap. A DX centre isn't ruled out.", "These further numbers aren't settled. A state at a charge of 0 isn't counted, since some of the charge is in a band. If it is counted, then by HSE06's own states, at +1 and 0, (+1/0) lies 0.01 eV inside the conduction band. The energy of so spread an electron depends on the cell. At its one k-point, the perfect crystal's lowest empty level lies 0.28 eV above the conduction-band bottom, and the electron gains up to 0.10 eV by exchange with itself."], "on_the_method": {"known_error": "Twenty donors' levels were 0.13 eV from measured ones on average, but the eight deeper than 0.1 eV were 0.3 off and the worst 1.2."}}, "run_times": {"this_property": ["Our DFT code, r²SCAN single point (14 atoms, 30 k-points): 10 s on 4 vCPUs (Intel Xeon).", "Our DFT code, HSE06 single point with band energies (14 atoms, 30 k-points, bands at 5 k-points): 84 s on 16 vCPUs (AMD EPYC).", "Our DFT code, r²SCAN single point with band energies (14 atoms, 70 k-points, bands at 4 k-points): 17 s on 4 vCPUs (Intel Xeon).", "Our DFT code, r²SCAN DFPT Γ-point phonons, permittivity and Born charges with their ground state (14 atoms, 48 k-points, further k-points of its own for the field's response): 52 s on 16 vCPUs (AMD EPYC).", "pydefect, finite-size charge corrections, 10 runs: 2 to 3 s each on 4 vCPUs (AMD EPYC), summing to 29 s.", "Its runs, timed or not, include those on the perfect crystal, and the semilocal search for the defect's structures."]}}